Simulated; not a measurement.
{"compound": "C14H42Si7", "formula": "C14H42Si7", "g_per_mol": 407.1, "smiles": "C[Si](C)(C)[Si]1([Si](C)(C)C)[Si](C)(C)[Si](C)(C)[Si](C)(C)[Si]1(C)C", "crystal": "The start is a measured structure (at 100 K, Wagner et al., 2007, doi:10.1021/om7007524; COD 4073942). As it's used here, it's in C2 and is made of molecules, with 2 C14H42Si7 in a primitive cell.", "method": "Plane-wave PAW DFT in VASP 6.6.1, at 520 eV, without spin–orbit coupling. rev-vdW-DF2 relaxed the crystal, with its cell and in its starting symmetry unless a mode at Γ proved clearly unstable, and the free molecule. r²SCAN-D4, r²SCAN+rVV10 and, in all but the dearest crystals, PBE0-D4 are single points on those structures. The compound is taken to stay this crystal and to evaporate whole: melting, other crystal forms, the loss of a ligand and decomposition weren't calculated, so a value doesn't show that it can be sublimed. Each molecule is in a cube that keeps it over 9 Å from its images, with a dipole correction. The crystal's k-mesh is 2×2×1 for its energies, in a primitive cell of 9.8×9.8×15.5 Å, and repeats over at least 10.5 Å for its relaxation. PBE0's exact exchange is cut off at 7 Å in both phases. No larger or smaller molecule was tried in the vapour. Its vibrations weren't calculated, so it has no vapour pressure, and the crystal's stability is untested.", "known_errors": ["In a check against measurements, rev-vdW-DF2 met our marks for enthalpies and temperatures, but missed our mark for changes between like compounds. They're mostly halides, carbonyls, cyclopentadienyls and β-diketonates, with no amide or alkoxide. Some vibrations, single points and gases' shapes were redone after its first scores.", "On 69 measured crystals the enthalpy's mean error was 13% in rev-vdW-DF2, 13% in r²SCAN-D4, 19% in r²SCAN+rVV10 and 11% in PBE0-D4, with biases of +8%, +3%, +17% and +3%. Part of that is the measurements', as two of one compound differ by 13% on average, in the 39 that have several. In rev-vdW-DF2 the change between 92 like pairs was off by 14 kJ/mol (81% of its mean size), with the right sign in 40 of the 53 changes of 10 kJ/mol or more.", "On 29, the kelvins at which a measured pressure is reached were off by 8%, 12%, 8% and 12%, in that order of methods, and the pressures by a mean 1.0, 1.6, 1.0 and 1.7 powers of ten. For the 16 metal-organics, hypothetical packings included, log10 of the calculated pressure over the measured one averaged +1.2, +1.9, +0.1 and +2.4, and 9 M(acac)3's entropies of sublimation were 12 to 20% too high, which r²SCAN+rVV10's high enthalpies offset.", "Hypothetical packings were off by 24% in 25 enthalpies and 15% in 6 temperatures, in rev-vdW-DF2. The worst temperature, ZrBr4's, was off by -44%.", "A second DFT program, our DFT code, repeated 44 early crystals' static energies on the same structures. It differed by a mean 1.5% in r²SCAN+rVV10, but was always lower in rev-vdW-DF2: by 4 to 7% for compounds with carbon, and by up to 18% for halides.", "In small crystals, 680 eV (six tested) or finer grids (five) moved the static energies by 0.6% at most. Another 3 Å on the least vacuum and the mesh's least repeat (eleven) moved them by up to 0.3%, or 2% in SbI3. A larger cell for the vibrations moved six crystals' entropies by up to 1.6%, and their lowest optical modes by up to 7%, but in 39 whose first cell had forces of over 0.04 eV/Å it moved the entropy by up to 6%, and in 17 of those a low mode by 10 to 58%. ", "For a random 30 early molecules of over 35 atoms, a longer search of the gas's shapes, from another seed, gained at most 0.6 kJ/mol (0.3% of the static energy). "], "spin": {"net_unpaired_electrons": "0", "about": "No other spin of the crystal's own molecule was calculated."}, "sublimation": [{"change": "C14H42Si7, crystal → C14H42Si7, gas", "static_energy_kJ_per_mol": {"rev-vdW-DF2": 121.4, "r²SCAN-D4": 104.0, "r²SCAN+rVV10": 118.4, "PBE0-D4": 102.2, "range": "19.2 kJ/mol, 17% of their mean size"}, "enthalpy_at_298_K_kJ_per_mol_guessed_as_2RT_less": {"rev-vdW-DF2": 116.4, "r²SCAN-D4": 99.0, "r²SCAN+rVV10": 113.4, "PBE0-D4": 97.3, "range": "19.1 kJ/mol, 18% of their mean size"}}], "parts_of_the_first_static_energy_kJ_per_mol": {"parting_the_rigid_molecules_in_rev-vdW-DF2": 126.9, "their_relaxing_in_the_gas_in_rev-vdW-DF2": -5.5, "the_D4_term_of_r²SCAN-D4": 80.4, "the_D4_term_of_PBE0-D4": 125.6}, "in_rev-vdW-DF2": {"mean_bonds_Å": {"measured": {"Si–C": 1.877, "Si–Si": 2.349}, "relaxed_crystal": {"Si–C": 1.897, "Si–Si": 2.364}, "gas": {"Si–C": 1.897, "Si–Si": 2.364}}, "crystal": {"density_g_per_cm3": 1.043, "short_contacts_between_molecules_Å": {"H···H": 2.13, "C···H": 2.88, "Si···H": 3.51}, "space_group": "C2", "hall_symbol": "C 2y", "cell_Å_and_degrees": [16.31, 10.948, 16.267, 90.0, 116.852, 90.0], "fractional_sites": "Si 0.6313 0.0475 0.5392; Si 0.5483 0.5999 0.5802; Si 0.5164 0.7932 0.6231; Si 0.5000 0.9241 0.5000; Si 0.6289 0.0092 0.0803; Si 0.9539 0.9631 0.0388; Si 0.4815 0.2672 0.1063; Si 0.0000 0.6355 0.0000; C 0.7383 0.9509 0.5763; C 0.6145 0.1385 0.4339; C 0.1548 0.6571 0.6373; C 0.6726 0.5797 0.6039; C 0.0166 0.9702 0.6382; C 0.6036 0.8561 0.7384; C 0.4037 0.7733 0.6301; C 0.6210 0.9320 0.1806; C 0.6351 0.8833 0.0037; C 0.7388 0.1016 0.1267; C 0.3298 0.4930 0.9528; C 0.4958 0.5839 0.1332; C 0.5949 0.2850 0.2146; C 0.3937 0.2088 0.1436; H 0.7993 0.0111 0.6040; H 0.7386 0.8986 0.5187; H 0.7461 0.8859 0.6311; H 0.6085 0.0777 0.3774; H 0.6730 0.2005 0.4493; H 0.0518 0.6948 0.4078; H 0.0972 0.7203 0.6223; H 0.2160 0.7125 0.6499; H 0.1687 0.6085 0.7016; H 0.6812 0.4961 0.5705; H 0.7175 0.5715 0.6785; H 0.6974 0.6575 0.5784; H 0.0183 0.8822 0.6062; H 0.9469 0.9819 0.6318; H 0.5650 0.4641 0.7122; H 0.6112 0.7950 0.7953; H 0.6717 0.8682 0.7409; H 0.0807 0.4462 0.7507; H 0.8763 0.3609 0.6402; H 0.4154 0.7142 0.6894; H 0.3508 0.7298 0.5676; H 0.6804 0.8707 0.2170; H 0.5582 0.8762 0.1572; H 0.6201 0.9983 0.2311; H 0.6999 0.8317 0.0398; H 0.1312 0.4174 0.9384; H 0.0781 0.3183 0.9871; H 0.7469 0.1514 0.0720; H 0.7990 0.0410 0.1614; H 0.7407 0.1694 0.1775; H 0.3234 0.5790 0.9150; H 0.2857 0.5001 0.9877; H 0.3021 0.4188 0.9018; H 0.4513 0.5890 0.1679; H 0.4971 0.6753 0.1054; H 0.5662 0.5627 0.1857; H 0.6221 0.1973 0.2494; H 0.6477 0.3272 0.1990; H 0.0850 0.8448 0.2639; H 0.4154 0.1196 0.1784; H 0.3253 0.1966 0.0849; H 0.8870 0.7725 0.1928"}, "gas": {"C14H42Si7": {"search": "The learned potential OrbMol-v2 relaxed 24 shaken starts, with any groups turned, and no other isomer tried. DFT relaxed the shape that it has in the crystal's start, and the potential's lowest. They ended within 0.3 kJ/mol.", "dipole_D": 0.24, "structure_Å": "Si 1.793 1.409 1.941; Si 1.649 1.605 -1.916; Si -2.639 -0.973 0.599; Si -1.308 -2.483 -0.628; Si -1.628 1.095 0.092; Si 0.871 -1.758 -0.097; Si 0.700 0.613 0.005; C 3.594 0.831 1.972; C 1.788 3.299 2.006; C 0.953 0.768 3.511; C 3.523 1.350 -1.967; C 1.315 3.467 -1.936; C 0.916 0.869 -3.497; C -2.504 -1.333 2.460; C -4.472 -1.019 0.100; C -1.632 -2.288 -2.490; C -1.600 -4.297 -0.145; C -2.045 2.466 1.340; C -2.313 1.670 -1.587; C 2.185 -2.343 -1.339; C 1.336 -2.525 1.580; H 4.084 1.173 2.899; H 4.165 1.235 1.122; H 3.674 -0.266 1.936; H 0.767 3.709 1.960; H 2.365 3.734 1.175; H 2.248 3.643 2.948; H -0.111 1.045 3.556; H 1.449 1.197 4.399; H 1.020 -0.328 3.587; H 3.932 1.768 -2.903; H 3.794 0.284 -1.926; H 4.023 1.858 -1.128; H 0.238 3.691 -1.907; H 1.727 3.914 -2.857; H 1.784 3.973 -1.078; H 1.051 -0.223 -3.549; H 1.414 1.310 -4.378; H -0.160 1.081 -3.581; H -3.118 -0.621 3.036; H -1.467 -1.244 2.819; H -2.857 -2.350 2.696; H -4.913 -2.008 0.307; H -4.599 -0.811 -0.973; H -5.054 -0.268 0.661; H -2.685 -2.501 -2.737; H -1.003 -2.986 -3.066; H -1.403 -1.269 -2.840; H -0.929 -4.969 -0.704; H -2.637 -4.602 -0.362; H -1.420 -4.458 0.929; H -3.133 2.642 1.358; H -1.727 2.211 2.362; H -1.556 3.414 1.059; H -1.830 2.597 -1.933; H -3.394 1.870 -1.490; H -2.186 0.908 -2.371; H 2.216 -3.445 -1.365; H 3.187 -1.987 -1.047; H 1.982 -1.987 -2.360; H 1.393 -3.622 1.476; H 0.591 -2.304 2.360; H 2.316 -2.172 1.936"}}}, "run_times": ["r²SCAN single point on a molecule, to choose its spin, in VASP (63 atoms): 52 s on 16 vCPUs (AMD EPYC).", "rev-vdW-DF2 relaxation of a crystal and its cell in VASP (126 atoms): 674 s on 16 vCPUs (AMD EPYC).", "single points on a crystal, up to r²SCAN+rVV10, in VASP (126 atoms): 455 s on 16 vCPUs (AMD EPYC).", "single points on a crystal, up to PBE0, in VASP (126 atoms): 1,466 s on 16 vCPUs (AMD EPYC).", "rev-vdW-DF2 single point on a molecule in its crystal's shape, in VASP, 2 runs (63 atoms): 198 to 215 s each on 16 vCPUs (AMD EPYC).", "a search of a molecule's shapes, with the learned potential OrbMol-v2 (63 atoms): 135 s on 8 vCPUs (AMD EPYC).", "rev-vdW-DF2 relaxation of a molecule in VASP, 2 runs (63 atoms): 642 to 860 s each on 16 vCPUs (AMD EPYC).", "single points on a molecule, up to r²SCAN+rVV10, in VASP (63 atoms): 705 s on 16 vCPUs (AMD EPYC).", "single points on a molecule, up to PBE0, in VASP (63 atoms): 952 s on 16 vCPUs (AMD EPYC)."]}